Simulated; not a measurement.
{"formula": "Ca2NiSbO6", "space_group": "P2_1/m", "property": "band gap", "method": {"name": "HSE06, without phonons or spin–orbit coupling", "program": "dft", "known_error": "In our tests on 44 magnetic insulators of 3d metals, HSE06 missed the measured gap, mostly an edge of absorption, by 0.7 eV on average, and was usually too wide."}, "notes": ["Those differ slightly, which adds to the error of any difference between the runs, and can by itself fail a check.", "The least direct gap is taken within one spin.", "HSE06 can hold up moments and open a false gap in a compound that is really a metal, as many with one d electron or a mixed valence are.", "HSE06 with spin–orbit coupling isn't set up here for magnets.", "Spin–orbit coupling, which is left out, may change this gap.", "Coordinates of k are in the reciprocal axes of the conventional cell.", "The remaining notes are on the crystal's structure and ground state.", "r²SCAN+U can choose the wrong magnetic order, or give one to a crystal that really has none."], "caution": "The crystal's structure or ground state is in some doubt; see the notes after the results.", "values": {"band_gap_eV": 0.76, "gap_type": "indirect", "valence_top_at": "Γ", "conduction_bottom_at": "zone-boundary point k = (0, 0, 0.5)", "least_direct_gap_eV": 0.99, "least_direct_gap_at": "Γ", "band_gap_with_spin_orbit_eV": null, "sizes_of_the_largest_moments_within_atomic_spheres_μB": {"Ni": 1.15, "O": 0.21}}, "structure": {"cell": {"a": 5.454, "b": 7.618, "c": 5.542, "beta": 87.85}, "sites": [["Ca", "2e", 0.0178, 0.25, 0.4381], ["Ca", "2e", 0.4936, 0.25, 0.9592], ["Ni", "2a", 0, 0, 0], ["Sb", "2d", 0.5, 0, 0.5], ["O", "2e", 0.5989, 0.25, 0.5329], ["O", "2e", 0.9134, 0.25, 0.0321], ["O", "4f", 0.2012, 0.0473, 0.7043], ["O", "4f", 0.3091, 0.0483, 0.2165]], "relaxed_in": "r²SCAN+U (U = 2.4 eV on Ni)", "starting_structure": "a calculated one from the Alexandria database"}, "ground_state": {"method": "r²SCAN+U", "program": "dft", "energy_above_hull_meV_per_atom": 58, "band_gap_eV": 0.0, "band_gap_with_spin_orbit_eV": 0.0, "magnetic_order": "ferromagnetic", "kind_of_order_is_decided_in_this_method": false}, "notes_on_the_results": {"notes": ["Both edges belong to the majority spin.", "The structure was relaxed as a metal's, since r²SCAN+U leaves it no gap.", "The remaining notes are on the crystal's structure and ground state.", "The magnetic order is undecided, since the lowest states are too close to rank with confidence.", "The crystal comes out as a metal with its U, which suits insulators: a U favours moments, and an order of charges or orbitals that would open a gap can be missed."]}, "run_times": {"this_property": ["HSE06 single point with band energies, 2 runs (20 atoms, 64 k-points, bands at 5 k-points, spin-polarised): 2.0 to 2.3 min each on 16 vCPUs (AMD EPYC).", "PBEsol+U single point, 2 runs (20 atoms, 12 k-points, spin-polarised): 12 s each on 4 vCPUs (AMD EPYC).", "PBEsol+U search for the lowest filling of the orbitals (20 atoms, 12 k-points, spin-polarised, light settings): 13 s on 4 vCPUs (AMD EPYC).", "HSE06 single point with band energies (20 atoms, 64 k-points, bands at 5 k-points, spin-polarised): 13 min on 16 vCPUs (AMD EPYC).", "Together these used 4.7 vCPU-hours."]}}